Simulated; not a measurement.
{"formula": "AlSbO4", "space_group": "Cmmm", "property": "relaxed structure and formation energy", "method": {"name": "r²SCAN", "program": "dft", "known_error": "On oxides and halides in our tests, it missed measured formation enthalpies by 0.07 eV per atom and volumes by 1% on average. Its competing phases and elements may have used one too. Put on one zero, their energies agreed within 0.13 meV per atom in nine of ten, but about one magnetic run in fifty ended in another state."}, "notes": ["A learned potential took the relaxation's first steps, and DFT finished it. No distortion of lower symmetry was looked for, except any that an order of spins or orbitals brings, so the crystal may be unstable against one.", "The values with spin–orbit coupling rest on a further run, with no atom moved. All the others leave it out.", "The hull is built from a list of measured and predicted phases of these elements, in the same method. Most of those were relaxed by a learned potential and then loosely by DFT, which in a few left the potential's cell as it was.", "A label such as O1 counts that element's sites, in the structure's order.", "The formation energy is relative to fcc Al, rhombohedral Sb and O₂ molecules.", "The relaxed crystal is itself among the listed phases, one from the Materials Project.", "The gap in r²SCAN is typically 20 to 30% too narrow, by our tests."], "values": {"formation_energy_eV_per_atom": -2.306, "energy_above_hull_meV_per_atom": 8, "cohesive_energy_eV_per_atom": 5.22, "band_gap_eV": 2.7, "gap_is_direct": true, "least_direct_gap_eV": 2.7, "density_g_per_cm3": 5.77, "volume_Å3_per_atom": 10.2, "magnetic_order": "none", "formation_energy_with_spin_orbit_eV_per_atom": -2.299, "band_gap_with_spin_orbit_eV": 2.71, "least_direct_gap_with_spin_orbit_eV": 2.71, "dimensions_of_bonding": 3, "is_polar": false, "nearest_neighbours_Å": {"Al–O": 1.92, "Sb–O": 1.95}, "neighbours": {"Al": "6 O (4 at 1.92 and 2 at 1.93 Å) [AlO₆ octahedron, angles 77 to 103°]", "Sb": "6 O (2 at 1.95 and 4 at 1.99 Å) [SbO₆ octahedron, angles 82 to 98°]", "O1": "2 Al at 1.92 Å and 1 Sb at 1.95 Å", "O2": "1 Al at 1.93 Å and 2 Sb at 1.99 Å"}, "shortest_distances_of_other_pairs_Å": {"Al–Al": 3.02, "Sb–Sb": 3.02, "Al–Sb": 3.49}, "lowest_mixture_of_other_formulas": [{"formula": "Sb2O5", "space_group": "C2/c", "share_of_atoms": 0.583, "formation_energy_eV_per_atom": -1.415}, {"formula": "Al2O3", "space_group": "R-3c", "share_of_atoms": 0.417, "formation_energy_eV_per_atom": -3.308, "structure_is_from": "the Materials Project"}], "energy_above_that_mixture_meV_per_atom": -102}, "structure": {"cell": {"a": 6.287, "b": 6.453, "c": 3.016}, "sites": [["Al", "2a", 0, 0, 0], ["Sb", "2c", 0.5, 0, 0.5], ["O", "4h", 0.1895, 0, 0.5], ["O", "4i", 0, 0.2984, 0]], "relaxed_in": "r²SCAN", "before_relaxation": {"source": "a calculated one from the Materials Project", "space_group": "Cmmm", "cell": {"a": 6.286, "b": 6.44, "c": 3.015}, "sites": [["Al", "2a", 0, 0, 0], ["Sb", "2c", 0.5, 0, 0.5], ["O", "4h", 0.1892, 0, 0.5], ["O", "4i", 0, 0.298, 0]]}}, "notes_on_the_results": {"notes": ["Through its 6 O, Al shares edges with 2 Al, and corners with 8 Sb. Through its 6 O, Sb shares edges with 2 Sb, and corners with 8 Al.", "The crystal lies 8 meV per atom above another structure of this formula, one from OQMD in space group I4_1md. That structure has a formation energy of −2.314 eV per atom and 10.2 Å³ per atom, and is listed with 12 atoms in its primitive cell. On its own mesh of k-points, that structure's gap is 2.3 eV in r²SCAN.", "No moments survive from a start with parallel spins.", "The band gap is direct, at Γ."]}, "run_times": {"relaxation_and_ground_state": ["r²SCAN single point, 3 runs (6 atoms): from 3 s (144 k-points, spin-polarised) to 14 s (576 k-points) on 4 vCPUs (AMD EPYC), summing to 20 s.", "r²SCAN relaxation (6 atoms, 144 k-points, 6 steps): 5 s on 4 vCPUs (AMD EPYC).", "r²SCAN single point with band energies, 2 runs (6 atoms, 144 k-points): 4 s (bands at 4 k-points) and 7 s (bands at 171 k-points) on 4 vCPUs (Intel Xeon 6975P-C).", "r²SCAN+SOC single point with band energies (6 atoms, 120 k-points, bands at 10 k-points): 5 s on 16 vCPUs (Intel Xeon).", "Together these used 3.7 vCPU-minutes."]}}